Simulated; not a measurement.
{"formula": "Sc5Ge3", "space_group": "P6_3/mcm", "property": "plasma frequency and Fermi velocity", "method": {"name": "r²SCAN", "program": "The DFT code and BoltzTraP2 26.3.1", "known_error": "In our tests on 28 metals, its plasma frequencies missed the measured ones by 13% in the median and were mostly too high, most of all in the magnets Fe and FeSn, at 1.7 and 2.6 times the measured."}, "notes": ["BoltzTraP2 interpolated the bands from 171 irreducible k-points. The sums over the Fermi surface are at 300 K, without spin–orbit coupling. The plasma frequency is Drude's, unscreened. All electrons are taken to have one mean free path λ, which isn't calculated. Correlations that make electrons heavier are left out."], "values": {"plasma_frequency_eV": 1.69, "rms_fermi_velocity_1e5_m_per_s": 1.98, "resistivity_times_mean_free_path_1e-16_ohm_m2": 35.9, "lowest_plasma_frequency_eV": 1.67, "highest_plasma_frequency_eV": 1.73, "resistivity_times_mean_free_path_along_best_axis_1e-16_ohm_m2": 29.8, "resistivity_times_mean_free_path_along_worst_axis_1e-16_ohm_m2": 40.1}, "structure": {"cell": {"a": 7.936, "c": 5.902}, "sites": [["Sc", "4d", "1/3", "2/3", 0], ["Sc", "6g", 0.2412, 0, 0.25], ["Ge", "6g", 0.6072, 0, 0.25]], "relaxed_in": "r²SCAN", "starting_structure": "a calculated one from the Materials Project"}, "ground_state": {"method": "r²SCAN", "program": "dft", "energy_above_hull_meV_per_atom": 0, "magnetic_order": "none"}, "notes_on_the_results": {"notes": ["The plasma frequency is 1.67 eV in the ab plane and 1.73 along c, with a root mean square of 1.69.", "The resistivity times λ is 40.1 × 10⁻¹⁶ Ω m² in the ab plane and 29.8 along c, with a harmonic mean of 35.9."]}, "run_times": {"this_property": ["r²SCAN single point with band energies, 5 runs (16 atoms, 175 k-points): from 12 s (bands at 35 k-points) to 61 s (bands at 320 k-points) on 16 vCPUs (AMD EPYC), summing to 2.8 min.", "BoltzTraP2, band interpolation and Boltzmann transport, 3 runs (16 atoms): from 2 s (7 bands, 35 irreducible k-points) to 3 s (8 bands, 72 irreducible k-points) on 4 vCPUs (AMD EPYC), summing to 7 s.", "Together these used 45 vCPU-minutes."]}}